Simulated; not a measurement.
{"formula": "C11H10N2O2", "space_group": "P2_1", "property": "spin–orbit splittings at the band edges", "method": {"name": "r²SCAN with spin–orbit coupling", "program": "dft", "known_error": "In our tests on 11 semiconductors with no atom heavier than tellurium, r²SCAN's split-off energies were typically 5% under the measured ones (in Carrier and Wei, arXiv:cond-mat/0403409), while its gaps are usually too narrow, and its spin splittings have had only one test against measurement (Sakano et al., arXiv:1205.3005)."}, "notes": ["The bands, and so the gap, were made self-consistent with spin–orbit coupling, with no atom moved.", "Coordinates of k are in the reciprocal axes of the conventional cell.", "The remaining notes are on the crystal's structure and ground state.", "In a crystal of molecules, the gap in r²SCAN+rVV10 was typically 35 to 45% narrower than by G₀W₀ in our tests."], "values": {"r²SCAN_gap_without_the_coupling_eV": 3.63, "r²SCAN_gap_with_the_coupling_eV": 3.63, "valence_top_at": "near k = (0.12, 0, −0.04)", "conduction_bottom_at": "near k = (0.17, 0, 0.08)", "valence_spin_splitting_meV": 0, "conduction_spin_splitting_meV": 0}, "structure": {"cell": {"a": 6.192, "b": 6.836, "c": 10.857, "beta": 99.99}, "sites": [["C", "2a", 0.0401, 0, 0.1582], ["C", "2a", 0.0192, 0.8474, 0.8514], ["C", "2a", 0.1482, 0.2467, 0.4487], ["C", "2a", 0.1623, 0.4592, 0.9055], ["C", "2a", 0.1595, 0.2423, 0.5778], ["C", "2a", 0.3319, 0.2178, 0.2574], ["C", "2a", 0.3055, 0.618, 0.9491], ["C", "2a", 0.335, 0.2127, 0.3966], ["C", "2a", 0.3581, 0.2053, 0.6559], ["C", "2a", 0.4545, 0.6735, 0.3959], ["C", "2a", 0.4665, 0.6764, 0.5247], ["H", "2a", -0.0072, 0.2787, 0.3892], ["H", "2a", 0.0127, 0.2679, 0.6172], ["H", "2a", 0.1561, 0.8852, 0.1921], ["H", "2a", 0.2158, 0.3107, 0.9257], ["H", "2a", 0.3004, 0.6391, 0.3359], ["H", "2a", 0.329, 0.9176, 0.9444], ["H", "2a", 0.3211, 0.6452, 0.5646], ["H", "2a", 0.3908, 0.3586, 0.229], ["H", "2a", 0.4393, 0.1038, 0.2316], ["H", "2a", 0.3666, 0.1992, 0.7565], ["O", "2a", 0.04, 0.5155, 0.1737], ["O", "2a", 0.4935, 0.6051, 0.0108], ["N", "2a", 0.1144, 0.1862, 0.1833], ["N", "2a", 0.2232, 0.8022, 0.9164]], "relaxed_in": "r²SCAN+rVV10", "starting_structure": "a measured one from the Crystallography Open Database"}, "ground_state": {"method": "r²SCAN+rVV10", "program": "dft", "energy_above_hull_meV_per_atom": 171, "magnetic_order": "none"}, "notes_on_the_results": {"notes": ["Without the coupling, neither edge is a threefold level that lies clear of the other bands, so no split-off energy is given.", "Spins at the valence edge: the band's two branches lie within 1 meV of each other. The edge lies 0.127 Å⁻¹ from Γ, where time reversal makes them meet, and 5.2 meV higher than the band there. That is more than the splitting, so the edge has been moved by something else, and no linear coefficient describes it.", "Spins at the conduction edge: the band's two branches lie within 1 meV of each other. The edge lies 0.187 Å⁻¹ from Γ, where time reversal makes them meet, and 3.6 meV lower than the band there. That is more than the splitting, so the edge has been moved by something else, and no linear coefficient describes it.", "The remaining notes are on the crystal's structure and ground state.", "Its volume ends 7% smaller than in the measured structure from which it began. The calculation leaves out thermal and zero-point expansion."]}, "run_times": {"this_property": ["r²SCAN single point, 2 runs (50 atoms): 8 s (24 k-points) and 13 s (90 k-points) on 16 vCPUs (AMD EPYC).", "r²SCAN single point with band energies, 3 runs (50 atoms, 24 k-points): from 9 s (bands at 23 k-points) to 36 s (bands at 75 k-points) on 16 vCPUs, summing to 56 s.", "r²SCAN+SOC single point with band energies (50 atoms, 24 k-points, with a search for the band edges over many further k-points): 2.5 min on 16 vCPUs (Intel Xeon).", "Together these used 61 vCPU-minutes."]}}